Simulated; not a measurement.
{"formula": "Fe2Ti3V(PO4)6", "space_group": "P1", "property": "Bader charges", "method": {"name": "r²SCAN+U (U = 2.5 eV on Fe, 1.4 eV on Ti and 1 eV on V), with Bader's analysis of the density", "program": "our DFT code", "known_error": "In our tests on over 100 crystals, our DFT code's and VASP's mean charges of an element differed by 0.01 e in the median, and by about 0.3 e at most, in perchlorates, where our DFT code's match a calculation with all the electrons."}, "notes": ["Sites are numbered by element in the order of the structure's list, and are given only where an element's atoms differ by 0.05 e or more.", "A Bader charge is not an oxidation state: in a salt it's usually smaller, and in an alloy it also counts how the atoms share the space.", "Our own script averages the atoms' charges, and gives any maximum of the density on a bond between two like atoms of a non-metal or metalloid to those atoms.", "The remaining notes are on the crystal's structure and ground state.", "In our tests on oxides, the gap in r²SCAN with a U missed measured ones by 0.5 eV on average, and was about as often too wide as too narrow.", "r²SCAN+U can choose the wrong magnetic order, or give one to a crystal that really has none.", "With a U, an order of the d orbitals can distort a crystal far more than it really does."], "caution": "The crystal's structure or ground state is in some doubt; see the notes after the results.", "structure": {"cell": {"a": 8.43, "b": 8.528, "c": 8.538, "alpha": 60.52, "beta": 60.88, "gamma": 60.9}, "sites": [["Fe", "1a", 0, 0, 0], ["Fe", "1a", 0.4985, 0.4993, 0.4973], ["Ti", "1a", 0.1442, 0.1462, 0.1465], ["Ti", "1a", 0.3581, 0.3591, 0.3567], ["Ti", "1a", 0.855, 0.8543, 0.8535], ["V", "1a", 0.6404, 0.6393, 0.6402], ["P", "1a", 0.0402, 0.4567, 0.7516], ["P", "1a", 0.2509, 0.9562, 0.5461], ["P", "1a", 0.4523, 0.7536, 0.037], ["P", "1a", 0.5479, 0.2503, 0.9571], ["P", "1a", 0.7513, 0.0385, 0.4547], ["P", "1a", 0.9531, 0.5451, 0.2501], ["O", "1a", 0.0078, 0.3838, 0.1806], ["O", "1a", 0.0595, 0.2628, 0.9148], ["O", "1a", 0.088, 0.9339, 0.7407], ["O", "1a", 0.108, 0.5116, 0.3146], ["O", "1a", 0.1809, 0.0089, 0.3843], ["O", "1a", 0.2363, 0.4496, 0.593], ["O", "1a", 0.2549, 0.9155, 0.0603], ["O", "1a", 0.3128, 0.112, 0.5121], ["O", "1a", 0.3859, 0.1795, 0.0088], ["O", "1a", 0.4092, 0.762, 0.5538], ["O", "1a", 0.4464, 0.594, 0.2306], ["O", "1a", 0.4869, 0.6955, 0.8805], ["O", "1a", 0.5138, 0.3115, 0.112], ["O", "1a", 0.554, 0.4096, 0.7632], ["O", "1a", 0.5927, 0.2323, 0.4464], ["O", "1a", 0.6128, 0.8257, 0.9875], ["O", "1a", 0.6926, 0.8806, 0.4883], ["O", "1a", 0.7447, 0.0881, 0.9361], ["O", "1a", 0.7569, 0.5508, 0.4071], ["O", "1a", 0.8224, 0.9881, 0.6149], ["O", "1a", 0.8843, 0.4921, 0.6873], ["O", "1a", 0.9136, 0.0628, 0.2596], ["O", "1a", 0.9348, 0.7389, 0.0863], ["O", "1a", 0.9892, 0.6165, 0.8212]], "relaxed_in": "r²SCAN+U (U = 2.5 eV on Fe, 1.4 eV on Ti and 1 eV on V)", "starting_structure": "a calculated one from the Materials Project"}, "values": {"mean_charges_e": {"Fe": 1.57, "Ti": 2.38, "V": 2.08, "P": 3.91, "O": -1.49}, "charges_of_unlike_sites_e": {"Ti1": 2.47, "Ti2": 2.19, "Ti3": 2.48, "O1": -1.44, "O2": -1.5, "O3": -1.49, "O4": -1.51, "O5": -1.44, "O6": -1.53, "O7": -1.5, "O8": -1.51, "O9": -1.44, "O10": -1.51, "O11": -1.53, "O12": -1.52, "O13": -1.52, "O14": -1.51, "O15": -1.52, "O16": -1.43, "O17": -1.5, "O18": -1.5, "O19": -1.52, "O20": -1.44, "O21": -1.5, "O22": -1.49, "O23": -1.5, "O24": -1.44}, "mean_basin_volumes_Å3": {"Fe": 11.2, "Ti": 7.2, "V": 7.8, "P": 2.8, "O": 15.3}}, "ground_state": {"method": "r²SCAN+U", "program": "our DFT code", "energy_above_hull_meV_per_atom": 6, "magnetic_order": "ferrimagnetic", "kind_of_order_is_decided_in_this_method": false}, "notes_on_the_results": {"notes": ["The remaining notes are on the crystal's structure and ground state.", "The crystal's relaxation began in space group R3 with 36 atoms in the primitive cell, and didn't keep that symmetry.", "The magnetic order is undecided, since the lowest states are too close to rank with confidence."]}, "run_times": {"this_property": ["Our DFT code, r²SCAN+U single point with Bader charges (36 atoms, 144 k-points, spin-polarised): 5.6 min on 16 vCPUs (AMD EPYC)."]}}